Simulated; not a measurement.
{"formula": "LaNi4Si", "space_group": "Cmmm", "property": "Raman spectrum", "method": {"name": "harmonic modes at Γ, from force constants by perturbation theory in r²SCAN", "program": "The DFT code, with our own scripts for the modes and their symmetries", "known_error": "In our tests on 8 metals, half of 23 measured Raman lines were met within 2.1%, but three were 13 to 15% off."}, "notes": ["The lines' areas aren't calculated.", "The k-points can move a metal's low modes far: in our tests a denser mesh raised one by half in one metal, and made a large imaginary one real in another."], "caution": "Some of these results are doubtful; see the notes after them.", "values": {"lines_allowed_by_symmetry": 3, "strongest_line_cm-1": null, "strongest_line_percent_of_area": null, "strongest_line_efficiency_1e-9_per_cm_per_sr": null, "total_efficiency_1e-9_per_cm_per_sr": null, "lines": [{"frequency_cm-1": 132, "symmetry": "B1g", "kinetic_energy_and_motion": "Ni 100%"}, {"frequency_cm-1": 187, "symmetry": "Ag", "kinetic_energy_and_motion": "Ni 100%"}, {"frequency_cm-1": 218, "symmetry": "B3g", "kinetic_energy_and_motion": "Ni 100%"}], "optical_modes_by_where_symmetry_allows_them": {"Raman": "Ag + B1g + B3g", "infrared": "3B1u + 4B2u + 4B3u", "neither Raman nor infrared": "Au"}}, "structure": {"cell": {"a": 5.213, "b": 8.218, "c": 3.957}, "sites": [["La", "2a", 0, 0, 0], ["Ni", "4f", 0.25, 0.25, 0.5], ["Ni", "4i", 0, 0.342, 0], ["Si", "2c", 0.5, 0, 0.5]], "relaxed_in": "r²SCAN", "starting_structure": "a calculated one from the Materials Project"}, "ground_state": {"method": "r²SCAN", "program": "dft", "energy_above_hull_meV_per_atom": 0, "magnetic_order": "none"}, "notes_on_the_results": {"notes": ["In r²SCAN the crystal has no gap, so any laser would be in resonance.", "A separate calculation of its harmonic spectrum, by frozen waves, found no imaginary mode at its own wavevectors."]}, "run_times": {"this_property": ["r²SCAN DFPT Γ-point phonons with their ground state (6 atoms, 1,100 k-points): 12 min on 16 vCPUs (AMD EPYC)."]}}